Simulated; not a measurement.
{"formula": "US2O9", "space_group": "P-1", "property": "refractive index and optical absorption", "method": {"name": "r²SCAN by independent particles, moved to HSE06's gap, without excitons, local fields, phonons or spin–orbit coupling", "program": "dft", "known_error": "In our tests on 54 crystals with direct gaps over 1.2 eV, it missed the refractive index measured below the gap by 3% on average, while Abbe numbers were about a quarter too high, and absorption near the edge was often only half the measured."}, "notes": ["The onsets share the error of HSE06's gap.", "The remaining notes are on the crystal's structure and ground state.", "Where empty 5f levels set the gap, that in r²SCAN can be far narrower than a hybrid functional's, and we haven't tested it against measurement.", "With spin–orbit coupling a gap in r²SCAN is usually too narrow, so it needn't be nearer the real one than the gap without."], "caution": "Some of these results are doubtful; see the notes after them.", "structure": {"cell": {"a": 6.549, "b": 6.877, "c": 8.052, "alpha": 87.43, "beta": 78.79, "gamma": 75.14}, "sites": [["U", "2i", 0.2051, 0.1984, 0.2524], ["S", "2i", 0.0179, 0.7491, 0.1499], ["S", "2i", 0.3928, 0.259, 0.6448], ["O", "2i", 0.0208, 0.2873, 0.0157], ["O", "2i", 0.0312, 0.7942, 0.5998], ["O", "2i", 0.0992, 0.5651, 0.2374], ["O", "2i", 0.1429, 0.8951, 0.1457], ["O", "2i", 0.2083, 0.1381, 0.7381], ["O", "2i", 0.3323, 0.3173, 0.4812], ["O", "2i", 0.3826, 0.4198, 0.7528], ["O", "2i", 0.4157, 0.908, 0.3739], ["O", "2i", 0.4416, 0.1927, 0.1057]], "relaxed_in": "r²SCAN", "starting_structure": "a calculated one from the Materials Project"}, "values": {"refractive_index_at_long_wavelengths": 1.68, "electronic_permittivity": 2.83, "refractive_index_at_589_nm": 1.7, "refractive_index_at_589_nm_by_polarisation": {"at 8° from b": 1.66, "at 36° from c": 1.68, "at 46° from a": 1.76}, "birefringence_at_long_wavelengths": 0.1, "birefringence_at_589_nm": 0.096, "abbe_number": 45, "onset_of_direct_absorption_at_1_per_μm_eV": 4.7, "onset_above_band_gap_eV": 0.06, "onset_of_direct_absorption_at_10_per_μm_eV": 4.94, "direct_absorption_at_589_nm_per_μm": 0, "efficiency_of_an_ideal_solar_cell_0.5_μm_thick_by_direct_absorption_percent": 0.0}, "ground_state": {"method": "r²SCAN", "program": "dft", "energy_above_hull_meV_per_atom": 0, "magnetic_order": "none"}, "notes_on_the_results": {"notes": ["Every transition is moved up by 1.93 eV, which makes the least direct gap 4.68 eV, as in HSE06. The band gap in HSE06 is 4.65 eV, and without phonons nothing is absorbed between the two.", "The transition across r²SCAN's least direct gap, at Γ, is forbidden or nearly so: its Kane energy 2|p|²/m is under 0.01 eV. No transition at that point up to 3.0 eV higher has a mean Kane energy of 1 eV.", "Some polarisation reaches 1 per μm at 4.69 eV, and at 4.92 eV all of them do, a spread of 0.23 eV.", "Up to 12 eV, the mean ε₂, smoothed, has 6 peaks, of which the lowest in energy and the most prominent are 1.2 at 5.1 eV, 0.74 at 8.5 eV, 2.0 at 9.9 eV and 2.8 at 10.9 eV.", "With an empty 5f shell, the real absorption can begin far under HSE06's gap. UO₃'s begins about 1 eV under it (Wei et al., Chem. Sci. 16, 6744, 2025), and uranyl salts absorb from 2.5 eV (Skrodzki et al., Sci. Rep. 8, 11629, 2018), though our HSE06 gives UO₂F₂ a gap of 5.0 eV. If p, d or f levels of uranium form a band edge, spin–orbit coupling mixes them, which can brighten a weak or forbidden transition, though not one that parity forbids, and can shrink the spread between polarisations. r²SCAN misplaces the f levels of uranium, so the transitions from or to them are unreliable.", "Spin–orbit coupling, which is left out, narrows the least direct gap by 0.35 eV, and may move the onsets by as much.", "A uranyl group also absorbs light from about 2.5 eV (Skrodzki et al., 2018, Sci. Rep. 8, 11629), by an excitation within the group, which a band gap leaves out."]}, "run_times": {"this_property": ["HSE06 single point with band energies (24 atoms, 36 k-points, bands at 3 k-points): 4.8 min on 16 vCPUs (AMD EPYC).", "r²SCAN single point with independent-particle optics, 2 runs (24 atoms, 60 k-points): 22 s (1 k-point for the optics, 63 empty bands) and 3.6 min (98 empty bands) on 16 vCPUs.", "Together these used 2.3 vCPU-hours."]}}